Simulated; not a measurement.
{"formula": "La5O2NS4", "space_group": "C2/m", "property": "point defect", "of": {"defect": "N vacancy"}, "method": {"name": "DD-RSH-CAM supercell at one k-point, with the atoms held where r²SCAN left them after a search in PBEsol, and corrected for its size", "program": "VASP 6.6.1, with our DFT code for the band gap and the permittivities, and pydefect 0.10.1 for the correction", "known_error": "Seven anion vacancies' levels were 0.2 eV from measured ones on average."}, "notes": ["Charges from +3 to +1 were calculated, in a supercell of 72 atoms whose images lie 10.0 Å apart. There, at one mean-value k-point, away from Γ, VASP relaxed six defect structures with PBEsol, and then, with r²SCAN, the best at each charge that the defect held. A relaxation stops, often at its first step in the second functional, once it is predicted to gain under 4 meV more in the first or 8 meV in the second, and that gain is counted. One that runs out of steps may have up to 50 meV left. The size correction (after Kumagai and Oba) uses a static permittivity of 19 to 21 by axis.", "In our tests on nine oxides of Zn, Cd or main-group metals, DD-RSH-CAM's gap was always wider than the measured one, by 0.7 eV on average. So this gap may be too wide, and levels may lie nearer one edge or both than is given.", "The remaining notes are on the crystal's structure and ground state.", "The gap in r²SCAN is typically 20 to 30% too narrow, by our tests."], "caution": "Some of these results are doubtful; see the notes after them.", "values": {"host_band_gap_eV": 2.66, "stable_charges": [3, 2, 1, 0], "further_charges_may_be_stable": true, "transition_levels": [{"charges": "+3/+2", "above_valence_band_eV": 1.35, "below_conduction_band_eV": 1.31}, {"charges": "+2/+1", "above_valence_band_eV": 2.19, "below_conduction_band_eV": 0.47}, {"charges": "+1/0", "above_valence_band_eV": null, "below_conduction_band_eV": null}]}, "structure": {"cell": {"a": 15.784, "b": 4.097, "c": 16.79, "beta": 101.04}, "sites": [["La", "4i", 0.0165, 0, 0.1673], ["La", "4i", 0.0778, 0, 0.5933], ["La", "4i", 0.2667, 0, 0.2064], ["La", "4i", 0.3592, 0, 0.5859], ["La", "4i", 0.3756, 0, 0.9755], ["O", "4i", 0.1379, 0, 0.0964], ["O", "4i", 0.4966, 0, 0.0857], ["N", "4i", 0.0728, 0, 0.4504], ["S", "4i", 0.1785, 0, 0.9005], ["S", "4i", 0.2869, 0, 0.4058], ["S", "4i", 0.3424, 0, 0.7567], ["S", "4i", 0.453, 0, 0.2836]], "relaxed_in": "r²SCAN", "starting_structure": "a calculated one from the Materials Project"}, "ground_state": {"method": "r²SCAN", "program": "our DFT code", "energy_above_hull_meV_per_atom": 3, "magnetic_order": "none"}, "notes_on_the_results": {"notes": ["VASP then ran DD-RSH-CAM on three of the defect's structures and on the perfect cell, with the atoms held. Those are the states that were stable in r²SCAN or might become so, and the hybrid hasn't tested any other charge. The valence-band top is the perfect cell's highest level, moved by r²SCAN's step from its k-point to the true top, and the gap of 2.7 eV is DD-RSH-CAM's by our DFT code. DD-RSH-CAM's share of exact exchange falls from 100% at short range to 17% at long range, which is the inverse of the crystal's electronic permittivity, and is half way between at 0.4 Å.", "As the Fermi level rises through the gap, the defect's charge goes from +3 to +2, then +1, then 0. (+3/+2) lies 1.35 eV above the valence-band top and 1.31 eV below the conduction-band bottom. (+2/+1) lies 2.19 eV above the valence-band top and 0.47 eV below the conduction-band bottom. (+1/0) isn't settled: at a charge of 0, its electron might trap itself in so polar a crystal, and no distortion that would trap it was calculated. It isn't known whether the defect can turn negative.", "Counting from the valence-band top, the study from r²SCAN's energies, in HSE06's gap of 2.3 eV, has (+3/+2) at 1.05 eV; (+2/+1) at 1.98 eV; (+1/0) not settled. That puts (+3/+2) 1.22 eV and (+2/+1) 0.29 eV below HSE06's conduction-band bottom.", "At a charge of +3, its 4 nearest La (at first 2.35 to 2.44 Å away) move about 0.3 Å outwards. At a charge of +2, with one unpaired electron and 86% of the atoms' spin on four La, its 4 nearest La (at first 2.35 to 2.44 Å away) move about 0.2 Å outwards. At a charge of +1, its 4 nearest La (at first 2.35 to 2.44 Å away) move about 0.2 Å outwards.", "Much of the conduction-band bottom lies on La, whose 4f levels r²SCAN misplaces, so the defect's levels are less sure than usual.", "The study in r²SCAN has these doubts, which the hybrid hasn't tested. With the Fermi level at the valence-band top, O on N's site and a distant vacancy of O together cost 0.6 eV less, so there this vacancy may turn into such a pair."]}, "run_times": {"this_property": ["Our DFT code, r²SCAN DFPT permittivity and Born charges with their ground state (24 atoms, 40 k-points, 160-point k-mesh for the field's response in a reduced basis): 15 min on 16 vCPUs (Intel Xeon).", "Our DFT code, RPA@r²SCAN dielectric matrix at one q-point with its ground state (24 atoms, 3 k-points, 2,223 empty bands, 100 eV screening cutoff): 2.1 min on 16 vCPUs (AMD EPYC).", "Our DFT code, DD-RSH-CAM single point (24 atoms, 24 k-points): 3.4 min on 32 vCPUs (AMD EPYC).", "Our DFT code, DD-RSH-CAM's screened stand-in single point with band energies (24 atoms, 24 k-points, bands at 3 k-points): 4.9 min on 32 vCPUs (AMD EPYC).", "Our DFT code, r²SCAN single point (24 atoms, 24 k-points): 19 s on 4 vCPUs (Intel Xeon).", "Our DFT code, HSE06 single point with band energies (24 atoms, 24 k-points, bands at 3 k-points): 4.4 min on 32 vCPUs (Intel Xeon).", "Our DFT code, r²SCAN single point with band energies (24 atoms, 40 k-points, bands at 4 k-points): 13 s on 16 vCPUs (Intel Xeon).", "Our DFT code, r²SCAN DFPT Γ-point phonons, permittivity and Born charges with their ground state (24 atoms, 40 k-points, 160-point k-mesh for the field's response in a reduced basis): 66 min on 16 vCPUs (AMD EPYC).", "pydefect, finite-size charge corrections, 12 runs: 1 to 2 s each on 4 vCPUs (AMD EPYC), summing to 21 s.", "Its runs, timed or not, include those on the perfect crystal, and the semilocal search for the defect's structures."]}}